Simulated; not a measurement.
{"series": "A film of polar (Pca2₁) Hf₀.₅Zr₀.₅O₂, at the polar bulk's lattice, between Rh(111) electrodes", "what_changes": "the film's orientation", "about": "These values are gathered from the members' own records, and the series may have further members that aren't given here. A pair of members is compared in the methods that have both. The methods disagree on it if two put it in opposite orders, each by more than any stated margin, and it's otherwise too close to tell if one is within that margin. Signs are counted likewise. A percentage is null where the mean size is within the margin. Agreement between methods doesn't show that they're right.", "quantities": [{"quantity": "the electron barrier at the top electrode, with the polarisation pointing towards it, with HSE06's band edges, in eV", "methods_and_checks": ["Each is a shorted, periodic stack at 0 K, relaxed in r²SCAN+rVV10 in VASP from one domain, with interfaces that the learned potential PET-MAD proposed. The other methods are single points on that structure. The electrodes are strained onto the film, by amounts and in cells that can differ between members. An alloy is one ordered arrangement. A stack with an electrode of pure Fe, Co or Ni has collinear spin, and any other has no spin, even if it's magnetic. A barrier is the distance from the Fermi level to the film's band edge, extrapolated to its outermost cations along the straight line of the electrostatic potential at its middle's atoms, whose slope is the field. In a polar (001) fluorite that line is fitted with a tail from each face, which falls to 31% a plane, so its field is the one that the middle would have without the faces' distortions. The values with HSE06's edges are r²SCAN+rVV10's, moved by HSE06's shift of the edge in the film's bulk, so for one bulk their changes are r²SCAN+rVV10's own. These ideal interfaces miss our marks against measured ones, which are rough, oxidised and full of defects. Our 52 barriers with HSE06's edges are a mean of 0.6 eV (28%) off, counting three that we couldn't calculate as wholly wrong, and their changes between electrodes 0.47 eV (94%), with 71% of signs right. In GaN the Fermi level always came out too near the valence band, by up to 1.2 eV. In our own tests, HSE06 in the whole stack differed from its edges alone by a mean of 0.15 eV, and by up to 0.7 (25%). An electrode twice as thick moved two stacks' barriers by up to 0.07 eV (3%), and Quantum ESPRESSO matched VASP's PBEsol barriers to a mean of 0.01 eV (under 1%). Faces of nearly the same energy can have very different barriers, and the search can miss a lower one. Between HfO₂, Hf₀.₅Zr₀.₅O₂ and ZrO₂ on one electrode, beyond the usual shift between those films, 30% of the barriers differed by over 0.25 eV (14% of their mean), and the worst by 2.5 eV, which can reverse the change on switching. So such a difference may come from the face that was found, and not from the film or electrode."], "members": [{"member": "(001), 8 cation planes thick", "note": "Its cell has 79 Å², with an electrode strained by up to 5%.", "HSE06's edges on r²SCAN+rVV10's line-up": 3.21}, {"member": "(111), 6 cation planes thick", "note": "Its cell has 45 Å², with an electrode strained by up to 3%.", "HSE06's edges on r²SCAN+rVV10's line-up": 2.58}]}, {"quantity": "the electron barrier at the top electrode, with the polarisation pointing towards it, in eV", "methods_and_checks": ["Each is a shorted, periodic stack at 0 K, relaxed in r²SCAN+rVV10 in VASP from one domain, with interfaces that the learned potential PET-MAD proposed. The other methods are single points on that structure. The electrodes are strained onto the film, by amounts and in cells that can differ between members. An alloy is one ordered arrangement. A stack with an electrode of pure Fe, Co or Ni has collinear spin, and any other has no spin, even if it's magnetic. A barrier is the distance from the Fermi level to the film's band edge, extrapolated to its outermost cations along the straight line of the electrostatic potential at its middle's atoms, whose slope is the field. In a polar (001) fluorite that line is fitted with a tail from each face, which falls to 31% a plane, so its field is the one that the middle would have without the faces' distortions. These ideal interfaces miss our marks against measured ones, which are rough, oxidised and full of defects. Our 52 barriers with HSE06's edges are a mean of 0.6 eV (28%) off, counting three that we couldn't calculate as wholly wrong, and their changes between electrodes 0.47 eV (94%), with 71% of signs right. In GaN the Fermi level always came out too near the valence band, by up to 1.2 eV. In our own tests, HSE06 in the whole stack differed from its edges alone by a mean of 0.15 eV, and by up to 0.7 (25%). An electrode twice as thick moved two stacks' barriers by up to 0.07 eV (3%), and Quantum ESPRESSO matched VASP's PBEsol barriers to a mean of 0.01 eV (under 1%). Faces of nearly the same energy can have very different barriers, and the search can miss a lower one. Between HfO₂, Hf₀.₅Zr₀.₅O₂ and ZrO₂ on one electrode, beyond the usual shift between those films, 30% of the barriers differed by over 0.25 eV (14% of their mean), and the worst by 2.5 eV, which can reverse the change on switching. So such a difference may come from the face that was found, and not from the film or electrode."], "members": [{"member": "(001), 8 cation planes thick", "note": "Its cell has 79 Å², with an electrode strained by up to 5%.", "r²SCAN+rVV10": 2.79, "PBEsol": 2.48, "LDA": 2.43, "RPBE": 2.55, "TASK": 3.23}, {"member": "(111), 6 cation planes thick", "note": "Its cell has 45 Å², with an electrode strained by up to 3%.", "r²SCAN+rVV10": 2.16, "PBEsol": 1.88, "LDA": 1.82, "RPBE": 1.94, "TASK": 2.56}], "agreement": {"margin": 0.05, "all methods": {"on_each_member's_sign": {"agree": 2, "disagree": 0}, "on_each_pair's_order": {"agree": 1, "disagree": 0}}, "PBEsol against r²SCAN+rVV10": {"on_each_member's_sign": {"agree": 2, "disagree": 0}, "on_each_pair's_order": {"agree": 1, "disagree": 0}, "mean_difference": -0.295, "mean_absolute_difference_as_percent_of_the_mean_size": 11.9, "mean_absolute_difference_in_changes_between_members_as_percent_of_their_mean_size": 4.8}, "LDA against r²SCAN+rVV10": {"on_each_member's_sign": {"agree": 2, "disagree": 0}, "on_each_pair's_order": {"agree": 1, "disagree": 0}, "mean_difference": -0.35, "mean_absolute_difference_as_percent_of_the_mean_size": 14.1, "mean_absolute_difference_in_changes_between_members_as_percent_of_their_mean_size": 3.2}, "RPBE against r²SCAN+rVV10": {"on_each_member's_sign": {"agree": 2, "disagree": 0}, "on_each_pair's_order": {"agree": 1, "disagree": 0}, "mean_difference": -0.23, "mean_absolute_difference_as_percent_of_the_mean_size": 9.3, "mean_absolute_difference_in_changes_between_members_as_percent_of_their_mean_size": 3.2}, "TASK against r²SCAN+rVV10": {"on_each_member's_sign": {"agree": 2, "disagree": 0}, "on_each_pair's_order": {"agree": 1, "disagree": 0}, "mean_difference": 0.42, "mean_absolute_difference_as_percent_of_the_mean_size": 17.0, "mean_absolute_difference_in_changes_between_members_as_percent_of_their_mean_size": 6.3}}}, {"quantity": "the electron barrier at the top electrode, with the polarisation pointing away from it, with HSE06's band edges, in eV", "methods_and_checks": ["Each is a shorted, periodic stack at 0 K, relaxed in r²SCAN+rVV10 in VASP from one domain, with interfaces that the learned potential PET-MAD proposed. The other methods are single points on that structure. The electrodes are strained onto the film, by amounts and in cells that can differ between members. An alloy is one ordered arrangement. A stack with an electrode of pure Fe, Co or Ni has collinear spin, and any other has no spin, even if it's magnetic. A barrier is the distance from the Fermi level to the film's band edge, extrapolated to its outermost cations along the straight line of the electrostatic potential at its middle's atoms, whose slope is the field. In a polar (001) fluorite that line is fitted with a tail from each face, which falls to 31% a plane, so its field is the one that the middle would have without the faces' distortions. The values with HSE06's edges are r²SCAN+rVV10's, moved by HSE06's shift of the edge in the film's bulk, so for one bulk their changes are r²SCAN+rVV10's own. These ideal interfaces miss our marks against measured ones, which are rough, oxidised and full of defects. Our 52 barriers with HSE06's edges are a mean of 0.6 eV (28%) off, counting three that we couldn't calculate as wholly wrong, and their changes between electrodes 0.47 eV (94%), with 71% of signs right. In GaN the Fermi level always came out too near the valence band, by up to 1.2 eV. In our own tests, HSE06 in the whole stack differed from its edges alone by a mean of 0.15 eV, and by up to 0.7 (25%). An electrode twice as thick moved two stacks' barriers by up to 0.07 eV (3%), and Quantum ESPRESSO matched VASP's PBEsol barriers to a mean of 0.01 eV (under 1%). Faces of nearly the same energy can have very different barriers, and the search can miss a lower one. Between HfO₂, Hf₀.₅Zr₀.₅O₂ and ZrO₂ on one electrode, beyond the usual shift between those films, 30% of the barriers differed by over 0.25 eV (14% of their mean), and the worst by 2.5 eV, which can reverse the change on switching. So such a difference may come from the face that was found, and not from the film or electrode."], "members": [{"member": "(001), 8 cation planes thick", "note": "Its cell has 79 Å², with an electrode strained by up to 5%.", "HSE06's edges on r²SCAN+rVV10's line-up": 2.65}, {"member": "(111), 6 cation planes thick", "note": "Its cell has 45 Å², with an electrode strained by up to 3%.", "HSE06's edges on r²SCAN+rVV10's line-up": 2.48}]}, {"quantity": "the electron barrier at the top electrode, with the polarisation pointing away from it, in eV", "methods_and_checks": ["Each is a shorted, periodic stack at 0 K, relaxed in r²SCAN+rVV10 in VASP from one domain, with interfaces that the learned potential PET-MAD proposed. The other methods are single points on that structure. The electrodes are strained onto the film, by amounts and in cells that can differ between members. An alloy is one ordered arrangement. A stack with an electrode of pure Fe, Co or Ni has collinear spin, and any other has no spin, even if it's magnetic. A barrier is the distance from the Fermi level to the film's band edge, extrapolated to its outermost cations along the straight line of the electrostatic potential at its middle's atoms, whose slope is the field. In a polar (001) fluorite that line is fitted with a tail from each face, which falls to 31% a plane, so its field is the one that the middle would have without the faces' distortions. These ideal interfaces miss our marks against measured ones, which are rough, oxidised and full of defects. Our 52 barriers with HSE06's edges are a mean of 0.6 eV (28%) off, counting three that we couldn't calculate as wholly wrong, and their changes between electrodes 0.47 eV (94%), with 71% of signs right. In GaN the Fermi level always came out too near the valence band, by up to 1.2 eV. In our own tests, HSE06 in the whole stack differed from its edges alone by a mean of 0.15 eV, and by up to 0.7 (25%). An electrode twice as thick moved two stacks' barriers by up to 0.07 eV (3%), and Quantum ESPRESSO matched VASP's PBEsol barriers to a mean of 0.01 eV (under 1%). Faces of nearly the same energy can have very different barriers, and the search can miss a lower one. Between HfO₂, Hf₀.₅Zr₀.₅O₂ and ZrO₂ on one electrode, beyond the usual shift between those films, 30% of the barriers differed by over 0.25 eV (14% of their mean), and the worst by 2.5 eV, which can reverse the change on switching. So such a difference may come from the face that was found, and not from the film or electrode."], "members": [{"member": "(001), 8 cation planes thick", "note": "Its cell has 79 Å², with an electrode strained by up to 5%.", "r²SCAN+rVV10": 2.23, "PBEsol": 1.94, "LDA": 1.9, "RPBE": 2.0, "TASK": 2.61}, {"member": "(111), 6 cation planes thick", "note": "Its cell has 45 Å², with an electrode strained by up to 3%.", "r²SCAN+rVV10": 2.06, "PBEsol": 1.79, "LDA": 1.74, "RPBE": 1.85, "TASK": 2.45}], "agreement": {"margin": 0.05, "all methods": {"on_each_member's_sign": {"agree": 2, "disagree": 0}, "on_each_pair's_order": {"agree": 1, "disagree": 0}}, "PBEsol against r²SCAN+rVV10": {"on_each_member's_sign": {"agree": 2, "disagree": 0}, "on_each_pair's_order": {"agree": 1, "disagree": 0}, "mean_difference": -0.28, "mean_absolute_difference_as_percent_of_the_mean_size": 13.1, "mean_absolute_difference_in_changes_between_members_as_percent_of_their_mean_size": 11.8}, "LDA against r²SCAN+rVV10": {"on_each_member's_sign": {"agree": 2, "disagree": 0}, "on_each_pair's_order": {"agree": 1, "disagree": 0}, "mean_difference": -0.325, "mean_absolute_difference_as_percent_of_the_mean_size": 15.2, "mean_absolute_difference_in_changes_between_members_as_percent_of_their_mean_size": 5.9}, "RPBE against r²SCAN+rVV10": {"on_each_member's_sign": {"agree": 2, "disagree": 0}, "on_each_pair's_order": {"agree": 1, "disagree": 0}, "mean_difference": -0.22, "mean_absolute_difference_as_percent_of_the_mean_size": 10.3, "mean_absolute_difference_in_changes_between_members_as_percent_of_their_mean_size": 11.8}, "TASK against r²SCAN+rVV10": {"on_each_member's_sign": {"agree": 2, "disagree": 0}, "on_each_pair's_order": {"agree": 1, "disagree": 0}, "mean_difference": 0.385, "mean_absolute_difference_as_percent_of_the_mean_size": 17.9, "mean_absolute_difference_in_changes_between_members_as_percent_of_their_mean_size": 5.9}}}, {"quantity": "the upward polarisation in the film's middle, as a share of the bulk's at the same strain, after relaxing from the upward state", "methods_and_checks": ["Each is a shorted, periodic stack at 0 K, relaxed in r²SCAN+rVV10 in VASP from one domain, with interfaces that the learned potential PET-MAD proposed. The other methods are single points on that structure. The electrodes are strained onto the film, by amounts and in cells that can differ between members. An alloy is one ordered arrangement. A stack with an electrode of pure Fe, Co or Ni has collinear spin, and any other has no spin, even if it's magnetic. The barriers' changes on switching also miss our mark. Eight are a mean of 0.7 eV (130%) from measured ones, which is worse than guessing no change. SrRuO₃'s screening length on BaTiO₃ is 2.1 and 3.4 times two measured ones. An electrode twice as thick moved two stacks' changes by 0.05 eV (14 and 10%). Faces of nearly the same energy can have very different barriers, and the search can miss a lower one. Between HfO₂, Hf₀.₅Zr₀.₅O₂ and ZrO₂ on one electrode, beyond the usual shift between those films, 30% of the barriers differed by over 0.25 eV (14% of their mean), and the worst by 2.5 eV, which can reverse the change on switching. So such a difference may come from the face that was found, and not from the film or electrode."], "members": [{"member": "(001), 8 cation planes thick", "note": "Its cell has 79 Å², with an electrode strained by up to 5%.", "r²SCAN+rVV10": 1.08}, {"member": "(111), 6 cation planes thick", "note": "Its cell has 45 Å², with an electrode strained by up to 3%.", "r²SCAN+rVV10": 1.05}]}, {"quantity": "the top electrode's electron barrier with the polarisation pointing away from it, less that with it pointing towards it, in eV", "methods_and_checks": ["Each is a shorted, periodic stack at 0 K, relaxed in r²SCAN+rVV10 in VASP from one domain, with interfaces that the learned potential PET-MAD proposed. The other methods are single points on that structure. The electrodes are strained onto the film, by amounts and in cells that can differ between members. An alloy is one ordered arrangement. A stack with an electrode of pure Fe, Co or Ni has collinear spin, and any other has no spin, even if it's magnetic. A barrier is the distance from the Fermi level to the film's band edge, extrapolated to its outermost cations along the straight line of the electrostatic potential at its middle's atoms, whose slope is the field. In a polar (001) fluorite that line is fitted with a tail from each face, which falls to 31% a plane, so its field is the one that the middle would have without the faces' distortions. A cubic electrode on a perovskite starts from one registry in both polarities, and otherwise each polarity has its own lowest interfaces. A change in their bonding can outweigh the imperfect screening, and reverse the sign. The barriers' changes on switching also miss our mark. Eight are a mean of 0.7 eV (130%) from measured ones, which is worse than guessing no change. SrRuO₃'s screening length on BaTiO₃ is 2.1 and 3.4 times two measured ones. An electrode twice as thick moved two stacks' changes by 0.05 eV (14 and 10%). Faces of nearly the same energy can have very different barriers, and the search can miss a lower one. Between HfO₂, Hf₀.₅Zr₀.₅O₂ and ZrO₂ on one electrode, beyond the usual shift between those films, 30% of the barriers differed by over 0.25 eV (14% of their mean), and the worst by 2.5 eV, which can reverse the change on switching. So such a difference may come from the face that was found, and not from the film or electrode."], "members": [{"member": "(001), 8 cation planes thick", "note": "Its cell has 79 Å², with an electrode strained by up to 5%.", "r²SCAN+rVV10": -0.56, "PBEsol": -0.54, "LDA": -0.53, "RPBE": -0.54, "TASK": -0.62}, {"member": "(111), 6 cation planes thick", "note": "Its cell has 45 Å², with an electrode strained by up to 3%.", "r²SCAN+rVV10": -0.1, "PBEsol": -0.09, "LDA": -0.08, "RPBE": -0.09, "TASK": -0.1}], "agreement": {"margin": 0.05, "all methods": {"on_each_member's_sign": {"agree": 2, "disagree": 0}, "on_each_pair's_order": {"agree": 1, "disagree": 0}}, "PBEsol against r²SCAN+rVV10": {"on_each_member's_sign": {"agree": 2, "disagree": 0}, "on_each_pair's_order": {"agree": 1, "disagree": 0}, "mean_difference": 0.015, "mean_absolute_difference_as_percent_of_the_mean_size": 4.5, "mean_absolute_difference_in_changes_between_members_as_percent_of_their_mean_size": 2.2}, "LDA against r²SCAN+rVV10": {"on_each_member's_sign": {"agree": 2, "disagree": 0}, "on_each_pair's_order": {"agree": 1, "disagree": 0}, "mean_difference": 0.025, "mean_absolute_difference_as_percent_of_the_mean_size": 7.6, "mean_absolute_difference_in_changes_between_members_as_percent_of_their_mean_size": 2.2}, "RPBE against r²SCAN+rVV10": {"on_each_member's_sign": {"agree": 2, "disagree": 0}, "on_each_pair's_order": {"agree": 1, "disagree": 0}, "mean_difference": 0.015, "mean_absolute_difference_as_percent_of_the_mean_size": 4.5, "mean_absolute_difference_in_changes_between_members_as_percent_of_their_mean_size": 2.2}, "TASK against r²SCAN+rVV10": {"on_each_member's_sign": {"agree": 2, "disagree": 0}, "on_each_pair's_order": {"agree": 1, "disagree": 0}, "mean_difference": -0.03, "mean_absolute_difference_as_percent_of_the_mean_size": 9.1, "mean_absolute_difference_in_changes_between_members_as_percent_of_their_mean_size": 13.0}}}, {"quantity": "the top electrode's effective screening length, in Å", "methods_and_checks": ["Each is a shorted, periodic stack at 0 K, relaxed in r²SCAN+rVV10 in VASP from one domain, with interfaces that the learned potential PET-MAD proposed. The other methods are single points on that structure. The electrodes are strained onto the film, by amounts and in cells that can differ between members. An alloy is one ordered arrangement. A stack with an electrode of pure Fe, Co or Ni has collinear spin, and any other has no spin, even if it's magnetic. A barrier is the distance from the Fermi level to the film's band edge, extrapolated to its outermost cations along the straight line of the electrostatic potential at its middle's atoms, whose slope is the field. In a polar (001) fluorite that line is fitted with a tail from each face, which falls to 31% a plane, so its field is the one that the middle would have without the faces' distortions. The effective screening length is ε₀ times the barrier's change on switching, over the displacement field's. A cubic electrode on a perovskite starts from one registry in both polarities, and otherwise each polarity has its own lowest interfaces. A change in their bonding can outweigh the imperfect screening, and reverse the sign. The barriers' changes on switching also miss our mark. Eight are a mean of 0.7 eV (130%) from measured ones, which is worse than guessing no change. SrRuO₃'s screening length on BaTiO₃ is 2.1 and 3.4 times two measured ones. An electrode twice as thick moved two stacks' changes by 0.05 eV (14 and 10%). Faces of nearly the same energy can have very different barriers, and the search can miss a lower one. Between HfO₂, Hf₀.₅Zr₀.₅O₂ and ZrO₂ on one electrode, beyond the usual shift between those films, 30% of the barriers differed by over 0.25 eV (14% of their mean), and the worst by 2.5 eV, which can reverse the change on switching. So such a difference may come from the face that was found, and not from the film or electrode."], "members": [{"member": "(001), 8 cation planes thick", "note": "Its cell has 79 Å², with an electrode strained by up to 5%.", "r²SCAN+rVV10": -0.041}, {"member": "(111), 6 cation planes thick", "note": "Its cell has 45 Å², with an electrode strained by up to 3%.", "r²SCAN+rVV10": -0.013}]}, {"quantity": "the field along the polarisation, in MV/cm", "methods_and_checks": ["Each is a shorted, periodic stack at 0 K, relaxed in r²SCAN+rVV10 in VASP from one domain, with interfaces that the learned potential PET-MAD proposed. The other methods are single points on that structure. The electrodes are strained onto the film, by amounts and in cells that can differ between members. An alloy is one ordered arrangement. A stack with an electrode of pure Fe, Co or Ni has collinear spin, and any other has no spin, even if it's magnetic. A barrier is the distance from the Fermi level to the film's band edge, extrapolated to its outermost cations along the straight line of the electrostatic potential at its middle's atoms, whose slope is the field. In a polar (001) fluorite that line is fitted with a tail from each face, which falls to 31% a plane, so its field is the one that the middle would have without the faces' distortions. A cubic electrode on a perovskite starts from one registry in both polarities, and otherwise each polarity has its own lowest interfaces. A change in their bonding can outweigh the imperfect screening, and reverse the sign. The barriers' changes on switching also miss our mark. Eight are a mean of 0.7 eV (130%) from measured ones, which is worse than guessing no change. SrRuO₃'s screening length on BaTiO₃ is 2.1 and 3.4 times two measured ones. An electrode twice as thick moved two stacks' changes by 0.05 eV (14 and 10%). Faces of nearly the same energy can have very different barriers, and the search can miss a lower one. Between HfO₂, Hf₀.₅Zr₀.₅O₂ and ZrO₂ on one electrode, beyond the usual shift between those films, 30% of the barriers differed by over 0.25 eV (14% of their mean), and the worst by 2.5 eV, which can reverse the change on switching. So such a difference may come from the face that was found, and not from the film or electrode."], "members": [{"member": "(001), 8 cation planes thick", "note": "Its cell has 79 Å², with an electrode strained by up to 5%.", "r²SCAN+rVV10": 3.18, "PBEsol": 3.07, "LDA": 3.02, "RPBE": 3.11, "TASK": 3.53}, {"member": "(111), 6 cation planes thick", "note": "Its cell has 45 Å², with an electrode strained by up to 3%.", "r²SCAN+rVV10": 0.68, "PBEsol": 0.61, "LDA": 0.57, "RPBE": 0.61, "TASK": 0.7}], "agreement": {"margin": 0.3, "all methods": {"on_each_member's_sign": {"agree": 2, "disagree": 0}, "on_each_pair's_order": {"agree": 1, "disagree": 0}}, "PBEsol against r²SCAN+rVV10": {"on_each_member's_sign": {"agree": 2, "disagree": 0}, "on_each_pair's_order": {"agree": 1, "disagree": 0}, "mean_difference": -0.09, "mean_absolute_difference_as_percent_of_the_mean_size": 4.7, "mean_absolute_difference_in_changes_between_members_as_percent_of_their_mean_size": 1.6}, "LDA against r²SCAN+rVV10": {"on_each_member's_sign": {"agree": 2, "disagree": 0}, "on_each_pair's_order": {"agree": 1, "disagree": 0}, "mean_difference": -0.135, "mean_absolute_difference_as_percent_of_the_mean_size": 7.0, "mean_absolute_difference_in_changes_between_members_as_percent_of_their_mean_size": 2.0}, "RPBE against r²SCAN+rVV10": {"on_each_member's_sign": {"agree": 2, "disagree": 0}, "on_each_pair's_order": {"agree": 1, "disagree": 0}, "mean_difference": -0.07, "mean_absolute_difference_as_percent_of_the_mean_size": 3.6, "mean_absolute_difference_in_changes_between_members_as_percent_of_their_mean_size": 0.0}, "TASK against r²SCAN+rVV10": {"on_each_member's_sign": {"agree": 2, "disagree": 0}, "on_each_pair's_order": {"agree": 1, "disagree": 0}, "mean_difference": 0.185, "mean_absolute_difference_as_percent_of_the_mean_size": 9.6, "mean_absolute_difference_in_changes_between_members_as_percent_of_their_mean_size": 13.2}}}]}